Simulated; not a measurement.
{"formula": "TlLaSnBr6", "space_group": "P-31c", "property": "band gap", "method": {"name": "HSE06, without phonons or spin–orbit coupling, but for the values that name the coupling", "program": "dft", "known_error": "In our tests on ten halides of Tl or Pb, HSE06 without spin–orbit coupling missed the measured gap by 0.3 eV on average, either way."}, "notes": ["HSE06's band edges were sought on its k-mesh, at points where the ground state's bands lie at or near their edges, and where its own levels pointed to a narrower gap. So a place that symmetry doesn't fix is usually taken from those bands, and is only rough.", "The change that spin–orbit coupling makes to the gap is from HSE06 made self-consistent with it.", "In our tests on five halides of Tl or Pb, HSE06's gap with the coupling was 0.4 to 1.0 eV narrower than the measured one.", "Coordinates of k are in the reciprocal axes of the conventional cell."], "structure": {"cell": {"a": 7.663, "c": 13.475}, "sites": [["Tl", "2b", 0, 0, 0], ["La", "2c", "1/3", "2/3", 0.25], ["Sn", "2d", "2/3", "1/3", 0.25], ["Br", "12i", 0.0019, 0.3656, 0.1267]], "relaxed_in": "r²SCAN+rVV10", "starting_structure": "a calculated one from the Alexandria database"}, "values": {"band_gap_eV": 3.79, "gap_type": "indirect", "valence_top_at": "Γ", "conduction_bottom_at": "near k = (0.33, 0.33, 0.17)", "least_direct_gap_eV": 3.85, "least_direct_gap_at": "Γ", "band_gap_with_spin_orbit_eV": 3.48, "least_direct_gap_with_spin_orbit_eV": 3.52}, "ground_state": {"method": "r²SCAN+rVV10", "program": "dft", "energy_above_hull_meV_per_atom": 81, "band_gap_eV": 3.12, "band_gap_with_spin_orbit_eV": 2.97, "magnetic_order": "none"}, "run_times": {"this_property": ["HSE06 single point with band energies, 2 runs (18 atoms, 12 k-points): 14 s (bands at 1 k-point) and 37 s (bands at 2 k-points) on 16 vCPUs.", "HSE06 single point with band energies (18 atoms, 12 k-points, bands at 3 k-points): 1.8 min on 16 vCPUs (Intel Xeon).", "HSE06+SOC single point with band energies (18 atoms, 12 k-points, bands at 1 k-point): 1.7 min on 32 vCPUs (Intel Xeon).", "Together these used 97 vCPU-minutes."]}}